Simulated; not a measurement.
{"formula": "SrAs2P", "space_group": "C2/m", "property": "band gap", "method": {"name": "HSE06, without phonons or spin–orbit coupling, but for the values that name the coupling", "program": "dft", "known_error": "In our tests on 27 semiconductors to which it gave under 1 eV, HSE06 missed the measured gap by 0.2 eV on average."}, "notes": ["The change that spin–orbit coupling makes to the gap is from HSE06 made self-consistent with it.", "Coordinates of k are in the reciprocal axes of the conventional cell."], "caution": "Some of these results are doubtful; see the notes after them.", "structure": {"cell": {"a": 9.518, "b": 7.603, "c": 5.879, "beta": 113.1}, "sites": [["Sr", "4i", 0.1691, 0, 0.3478], ["As", "8j", 0.1322, 0.2407, 0.8085], ["P", "4i", 0.5028, 0, 0.8101]], "relaxed_in": "r²SCAN", "starting_structure": "a calculated one, made by putting other elements into a structure from the Materials Project or the Crystallography Open Database and relaxing it with the learned potential PET-OMat"}, "values": {"band_gap_eV": 0.13, "gap_type": "direct", "valence_top_at": "zone-boundary point k = (0, 0, 0.5)", "conduction_bottom_at": "zone-boundary point k = (0, 0, 0.5)", "least_direct_gap_eV": 0.13, "band_gap_with_spin_orbit_eV": 0.13, "least_direct_gap_with_spin_orbit_eV": 0.13}, "ground_state": {"method": "r²SCAN", "program": "dft", "energy_above_hull_meV_per_atom": 11, "band_gap_eV": 0.0, "magnetic_order": "none"}, "notes_on_the_results": {"notes": ["In so narrow a gap the coupling may have inverted the bands, which this calculation doesn't check.", "The remaining notes are on the crystal's structure and ground state.", "The ground state's bands, in r²SCAN, touch or overlap only slightly, and that functional can close a real gap."]}, "run_times": {"this_property": ["HSE06 single point with band energies, 3 runs (8 atoms, 75 k-points): from 15 s (bands at 5 k-points) to 19 s (bands at 7 k-points) on 16 vCPUs (AMD EPYC), summing to 51 s.", "r²SCAN+SOC single point with band energies (8 atoms, 75 k-points, with a search for the band edges over many further k-points): 19 s on 16 vCPUs (AMD EPYC).", "HSE06 single point with band energies, 3 runs (8 atoms, 48 k-points): from 14 s to 16 s (both of those: bands at 5 k-points) on 16 vCPUs (AMD EPYC), summing to 45 s.", "HSE06+SOC single point with band energies, 3 runs (8 atoms, 48 k-points): from 1.8 min (bands at 3 k-points) to 2.1 min (bands at 5 k-points) on 16 vCPUs (AMD EPYC), summing to 6.0 min.", "Together these used 2.1 vCPU-hours."]}}